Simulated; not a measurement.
{"formula": "La21Fe8Sn7C12", "space_group": "Fm-3m", "property": "Bader charges", "method": {"name": "r²SCAN, with Bader's analysis of the density", "program": "our DFT code", "known_error": "In our tests on over 100 crystals, our DFT code's and VASP's mean charges of an element differed by 0.01 e in the median, and by about 0.3 e at most, in perchlorates, where our DFT code's match a calculation with all the electrons."}, "notes": ["Sites are numbered by element in the order of the structure's list, and are given only where an element's atoms differ by 0.05 e or more.", "A Bader charge is not an oxidation state: in a salt it's usually smaller, and in an alloy it also counts how the atoms share the space.", "Our own script averages the atoms' charges, and gives any maximum of the density on a bond between two like atoms of a non-metal or metalloid to those atoms.", "Electrons between the atoms, as in an electride, count as an atom's unless the density has a maximum there.", "The values leave out spin–orbit coupling.", "The remaining notes are on the crystal's structure and ground state.", "r²SCAN can give a metal moments that are too large, or that the real one lacks, and can choose the wrong order."], "caution": "The crystal's structure or ground state is in some doubt; see the notes after the results.", "values": {"mean_charges_e": {"La": 1.45, "Fe": 0.33, "Sn": -1.97, "C": -1.61}, "charges_of_unlike_sites_e": {"La1": 1.34, "La2": 1.5, "La3": 1.43, "Sn1": -1.91, "Sn2": -1.98}, "mean_basin_volumes_Å3": {"La": 24.7, "Fe": 13.7, "Sn": 46.1, "C": 15.3}}, "structure": {"cell": {"a": 16.553}, "sites": [["La", "4a", 0, 0, 0], ["La", "32f", 0.1354, 0.1354, 0.1354], ["La", "48i", 0.5, 0.1688, 0.1688], ["Fe", "32f", 0.3055, 0.3055, 0.3055], ["Sn", "4b", 0.5, 0.5, 0.5], ["Sn", "24e", 0.2092, 0, 0], ["C", "48g", 0.1097, 0.25, 0.25]], "relaxed_in": "r²SCAN", "starting_structure": "a measured one from the Crystallography Open Database"}, "ground_state": {"method": "r²SCAN", "program": "our DFT code", "energy_above_hull_meV_per_atom": 0, "magnetic_order": "antiferromagnetic"}, "notes_on_the_results": {"notes": ["The remaining notes are on the crystal's structure and ground state.", "In its magnetic order, a distortion shifts atoms by up to 0.02 Å, which is averaged out in the structure that is given."]}, "run_times": {"this_property": ["Our DFT code, r²SCAN single point with Bader charges (96 atoms, 54 k-points, spin-polarised): 52 min on 16 vCPUs (AMD EPYC)."]}}